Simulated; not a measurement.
{"formula": "Sr2Pt4CuGe3", "space_group": "P-4m2", "property": "orbital make-up of the electronic states", "method": {"name": "r²SCAN, with Löwdin's projections of the states", "program": "our DFT code", "known_error": "In our tests on 61 crystals, our DFT code and VASP agreed within 0.05 eV on a centre and 1 point on a share nine times in ten, but another choice of orbitals often changes a share by 10 to 60% of itself, and typically moves a centre by 0.1 eV, or by 0.3 for an early metal's d and 0.7 for a metal's p."}, "notes": ["Our DFT code projects the states on free atoms' orbitals, made orthogonal by Löwdin's method, and our own script averages over energy, so counts and shares are approximate.", "A shell's centre is the mean energy of the middle 80% of its filled states, over all its element's atoms, and its marks are the means around their 10% and 90% points. Its count includes its share of the bonds, so a formally empty shell has one too.", "Energies are from the Fermi level, and states are counted down to −12 eV, or −17 for Ge 4s and Ge 4p. A shell may have gaps between its marks, so its centre is a mean and needn't be a level. Weight in a distant band can pull a mark far out, and the centre too.", "Densities of states are of both spins, and are converged to about 5%, except beside narrow peaks and in dips. Those at the Fermi level are averaged over about 0.1 eV, so beside a steep edge they take in its tail.", "The rest of the states lies in shells that aren't named, such as most elements' outer s, or in no orbital, as between the atoms. Most metals' empty p shells aren't projected on, so their neighbours' counts and shares take in part of that weight.", "The empty d shell of Sr is projected on for the shares, and not for the counts.", "The d shell of Sr is wide enough to take in part of the neighbours' states, so its weight at the Fermi level can be too high.", "These states are calculated without spin–orbit coupling, which would split Pt 5d."], "structure": {"cell": {"a": 4.375, "c": 10.112}, "sites": [["Sr", "2g", 0, 0.5, 0.2568], ["Pt", "1a", 0, 0, 0], ["Pt", "1b", 0.5, 0.5, 0], ["Pt", "2g", 0, 0.5, 0.6275], ["Cu", "1c", 0.5, 0.5, 0.5], ["Ge", "1d", 0, 0, 0.5], ["Ge", "2g", 0, 0.5, 0.8731]], "relaxed_in": "r²SCAN", "starting_structure": "a calculated one from the Alexandria database"}, "values": {"filled_shells": {"Pt 5d": {"electrons_per_atom": 9.1, "centre_eV": -3.62, "lower_mark_eV": -5.3, "upper_mark_eV": -1.7}, "Cu 3d": {"electrons_per_atom": 9.8, "centre_eV": -2.53, "lower_mark_eV": -4.1, "upper_mark_eV": -1.4}, "Ge 4s": {"electrons_per_atom": 1.6, "centre_eV": -9.12, "lower_mark_eV": -10.5, "upper_mark_eV": -2.4}, "Ge 4p": {"electrons_per_atom": 3.0, "centre_eV": -3.76, "lower_mark_eV": -6.0, "upper_mark_eV": -0.5}}, "states_at_the_fermi_level_per_eV_per_atom": 0.48, "mean_states_per_eV_per_atom_in_ranges_from_the_fermi_level": {"−1.5 to 0 eV": 0.5, "−0.3 to 0 eV": 0.5, "0 to 0.3 eV": 0.5, "0 to 1.5 eV": 0.39}, "shares_at_the_fermi_level_percent": {"Ge 4p": 35, "Pt 5d": 31, "Sr 4d": 16, "Cu 3d": 3, "Ge 4s": 3, "the rest": 12}, "states_at_the_fermi_level_per_eV_per_atom_of_its_element": {"Sr 4d": 0.39, "Pt 5d": 0.37, "Cu 3d": 0.15, "Ge 4s": 0.051, "Ge 4p": 0.55}}, "ground_state": {"method": "r²SCAN", "program": "our DFT code", "energy_above_hull_meV_per_atom": 9, "magnetic_order": "none"}, "notes_on_the_results": {"notes": ["Within 1.5 eV of the Fermi level the density of states, per eV and atom and averaged over about 0.1 eV, is highest (0.85) at the lower end of that range. Within 1.5 eV of the Fermi level it is lowest (0.33) at the upper end of that range."]}, "run_times": {"this_property": ["Our DFT code, r²SCAN single point with density of states, 2 runs (10 atoms, 256 k-points, 1,575-point k-mesh for the density of states): 35 to 36 s each on 16 vCPUs (AMD EPYC).", "Of these, the runs added for the analysis of the shells (methods run: r²SCAN) used 9.6 vCPU-minutes.", "Of these, the runs added for the analysis of the Fermi level (methods run: r²SCAN) used 9.3 vCPU-minutes.", "A calculation may also rest on runs that weren't added for it."]}}